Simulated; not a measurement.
{"formula": "Ta4S9Br8", "space_group": "I4mm", "property": "relaxed structure and formation energy", "method": {"name": "r²SCAN+rVV10", "program": "dft", "known_error": "On crystals of molecules or chains in our tests, it missed measured formation enthalpies by 0.07 eV per atom and volumes by 3% on average. Its competing phases and elements may have used any of our builds. Put on one zero, their energies agreed within 0.13 meV per atom in nine of ten, but about one magnetic run in fifty ended in another state."}, "notes": ["A learned potential took the relaxation's first steps, and DFT finished it. No distortion of lower symmetry was looked for, except any that an order of spins or orbitals brings, so the crystal may be unstable against one.", "The values with spin–orbit coupling rest on a further run, with no atom moved. All the others leave it out.", "The hull is built from a list of measured and predicted phases of these elements, in the same method. Most of those were relaxed by a learned potential and then loosely by DFT, which in a few left the potential's cell as it was.", "In our tests the cohesive energies of 22 transition metals missed by 0.4 eV per atom on average, and a compound carries its elements' errors in proportion.", "The cohesive energy is relative to free atoms, and not to free molecules.", "A label such as S1 counts that element's sites, in the structure's order.", "The formation energy is relative to bcc Ta, orthorhombic S₈ and solid Br₂.", "Our list of phases has no other structure of this formula, so none was compared."], "caution": "Some of these results are doubtful; see the notes after them.", "values": {"formation_energy_eV_per_atom": -0.918, "energy_above_hull_meV_per_atom": 3, "cohesive_energy_eV_per_atom": 4.39, "band_gap_eV": 1.36, "gap_is_direct": false, "least_direct_gap_eV": 1.42, "density_g_per_cm3": 4.84, "volume_Å3_per_atom": 27.01, "magnetic_order": "none", "formation_energy_with_spin_orbit_eV_per_atom": -0.915, "band_gap_with_spin_orbit_eV": 1.35, "least_direct_gap_with_spin_orbit_eV": 1.41, "dimensions_of_bonding": 0, "is_polar": true, "nearest_neighbours_Å": {"S–S": 2.06, "Ta–S": 2.46, "Ta–Br": 2.48}, "neighbours": {"Ta": "5 S (1 at 2.46, 2 at 2.50 and 2 at 2.52 Å) and 2 Br at 2.48 and 2.49 Å [distorted TaS₅Br₂ pentagonal bipyramid]", "S1": "4 Ta at 2.46 Å", "S2": "1 S at 2.06 Å and 2 Ta at 2.50 Å", "S3": "1 S at 2.06 Å and 2 Ta at 2.52 Å", "Br1": "1 Ta at 2.49 Å", "Br2": "1 Ta at 2.48 Å"}, "shortest_distances_of_other_pairs_Å": {"Ta–Ta": 3.3}, "lowest_mixture_of_other_formulas": [{"formula": "TaBr5", "space_group": "Pnma", "share_of_atoms": 0.457, "formation_energy_eV_per_atom": -1.05, "structure_is_from": "the Materials Project"}, {"formula": "TaS3", "space_group": "P2_1/m", "share_of_atoms": 0.457, "formation_energy_eV_per_atom": -0.964, "structure_is_from": "the Materials Project"}, {"formula": "S", "share_of_atoms": 0.086}], "energy_above_that_mixture_meV_per_atom": 3}, "measured": ["Measured at 295 K: a = 12.765 Å and c = 6.966 Å (Sokolov et al., Inorganic Chemistry, 2005; COD 4310078). The relaxed volume is 0.1% smaller. In the measured cell, the relaxed fractional coordinates put every atom within 0.03 Å of its measured place.", "Measured: volume 27.03 Å³/atom (295 K, diffraction)."], "structure": {"cell": {"a": 12.779, "c": 6.946}, "sites": [["Ta", "8d", 0.1828, 0, 0], ["S", "2a", 0, 0, 0.1113], ["S", "8c", 0.1348, 0.1348, 0.7552], ["S", "8c", 0.197, 0.197, 0.0042], ["Br", "8d", 0.2334, 0, 0.346], ["Br", "8d", 0.3604, 0, 0.8552]], "relaxed_in": "r²SCAN+rVV10", "before_relaxation": {"source": "a measured one from the Crystallography Open Database", "space_group": "I4mm", "cell": {"a": 12.765, "c": 6.966}, "sites": [["Ta", "8d", 0.1829, 0, 0], ["S", "2a", 0, 0, 0.1118], ["S", "8c", 0.1348, 0.1348, 0.755], ["S", "8c", 0.197, 0.197, 0.0033], ["Br", "8d", 0.2319, 0, 0.3449], ["Br", "8d", 0.3601, 0, 0.8572]]}}, "notes_on_the_results": {"notes": ["Through its 5 S and 2 Br, Ta shares faces with 2 Ta, and a corner with 1 Ta.", "The strongest bonds, judged by their lengths, form separate Ta₄S₉Br₈ groups, and the shortest contact between those is S–S at 3.50 Å.", "No moments survive from a start with parallel spins.", "The band gap is indirect, from a point near k = (0, 0, 0.5) to the zone-boundary point k = (0.5, 0, 0.5). At their nearest, the two edges' k-points lie 0.25 Å⁻¹ apart. The least direct gap lies at a point near k = (0.23, 0, 0.42). Here k is in the reciprocal axes of the conventional cell.", "In our tests on crystals of molecules, so narrow a gap in r²SCAN+rVV10 was typically 25 to 40% narrower than HSE06's."]}, "run_times": {"relaxation_and_ground_state": ["r²SCAN+rVV10 single point, 2 runs (21 atoms): 14 s (3×3×3 k-mesh) and 27 s (24 k-points, spin-polarised) on 4 vCPUs.", "r²SCAN+rVV10 relaxation, 2 runs (21 atoms): 12 s (81 k-points, 2 steps) and 18 s (24 k-points, 9 steps) on 16 vCPUs (AMD EPYC).", "r²SCAN+rVV10 single point with band energies, 2 runs (21 atoms, 24 k-points): 14 s (bands at 26 k-points) and 20 s (bands at 41 k-points) on 16 vCPUs (AMD EPYC).", "r²SCAN+rVV10+SOC single point with band energies (21 atoms, 3×3×3 k-mesh, bands at 11 k-points): 26 s on 16 vCPUs (AMD EPYC).", "Together these used 27 vCPU-minutes."]}}